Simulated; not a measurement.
{"material": "amorphous SiO₂/largely crystalline HfO₂ with an oxide layer of 75% Pm and 25% Lu", "family": "dipole layers between amorphous silica and largely crystalline hafnia", "design": {"dopant": "Pm", "codopant": "Lu", "share": 25}, "added_cations_1e14_per_cm2": {"Lu": 1.81, "Pm": 5.44}, "method": "Learned potentials made this structure. NEP89 quenched the two films, and PET-MAD relaxed them, and then, with every mass set to 25 u, melted the middle of the stack at 5000 K, held it at 3200 K for 4.5 ps, cooled it to 1400 K in 9 ps and then to 100 K, and relaxed it. r²SCAN in our DFT code at 500 eV (PAW, Γ point, dipole correction) then relaxed it for up to 12 steps, towards 0.12 eV/Å. Atoms tagged 0 stayed where the potentials put them, and those tagged 2 moved as one body. The undoped stacks' and crystalline oxides' values were calculated beforehand in our DFT code, with the same PAW files. A threshold shift is the vacuum step of a blank, which is the same stack with a layer of HfO₂, less this stack's. The learned potential is poor for open 4f shells, so it melted La in place of Pm, and only the DFT relaxation tells the two apart. There Pm is trivalent, with its 4f electrons held in the core, so their levels are left out of the gap.", "check_against_measurements": "This method missed its check: for six elements, differences between mean shifts were 0.32 V off, where 0.25 was allowed and predicting no change gives 0.44. That supports a large change's direction, and not its size. The other quantities are unchecked. No measured shift was compared for Lu. No measured shift was compared for Pm.", "limits": "There is no silicon channel, gate metal or fixed charge, and the layer was put at the interface by hand. The potentials have no explicit long-range electrostatics. PET-MAD's energies favour large dipoles more than r²SCAN's do, so it probably exaggerates differences between layers. The slab's free faces can set its gap. The melt's height is fixed by an assumed volume for each oxide, which the added thickness mostly repeats.", "note": "This is one small glass. Its step scatters from glass to glass by 0.6 to 1.2 V, depending on the layer, so only the mean of many is a prediction. A state's shares are as our DFT code divides it among the atoms, and another division would give other shares.", "caution": "Some of these results are doubtful; see the notes after them.", "zero_of_the_shifts": "The blank only adds HfO₂ to HfO₂, which should shift nothing, yet its vacuum step lies 0.26 ± 0.05 V from that of the stack with no layer, for an unknown cause. So the zero of these shifts is unsure by about that much, and those from the blank were mostly more negative than the measured ones.", "threshold_shift_of_all_cells_V": {"mean": -0.465, "standard_error": 0.071, "cells": 128, "mean_from_the_stack_with_no_layer": -0.201}, "r2SCAN": {"vacuum_step_hafnia_less_silica_eV": -0.45, "slab_gap_eV": 4.231, "highest_filled_state_shares": {"O": 0.95, "Si": 0.0, "Hf": 0.03, "Pm": 0.01, "Lu": 0.0}, "lowest_empty_state_shares": {"O": 0.58, "Si": 0.05, "Hf": 0.28, "Pm": 0.08, "Lu": 0.02}, "threshold_shift_V": -0.901, "largest_force_left_eV_per_angstrom": 0.395, "dopants": {"Lu": {"effective_coordination_number": 5.71, "oxygen_bond_angstrom": 2.229, "share_of_its_oxygens_on_Si": 0.17, "share_of_its_oxygens_on_Hf": 0.83}, "Pm": {"effective_coordination_number": 5.03, "oxygen_bond_angstrom": 2.346, "share_of_its_oxygens_on_Si": 0.48, "share_of_its_oxygens_on_Hf": 0.48}}, "Si_O_Si_bridges": 43, "oxygens_on_one_Si": 10, "O_O_bonds": 0}, "structure_from_the_learned_potentials": {"cell_angstrom": [10.5, 10.5, 29.0], "elements": "O O O O Si O O Si O Si O Si O O O O O Si Si O O Si Si Si O Si O O O Si O O O Si Si O O O Si O Si O O Si O Si O O Si O O O O O Si O O O O O O Si O Si Si O O O Si O O Si O O Hf O O O O O Hf O Hf Hf O O O Hf Hf O Hf Hf O O Hf Hf O O O O O O O O O Hf O O Hf Hf O O O O O O O Hf O O O Hf Hf Hf O Hf Hf O O O Hf O O O Hf O O O Hf O Hf O Hf O Pm O O O Pm O O O O O Pm Pm Lu Pm Pm O O O Lu O", "tags": "11101010110011101010101001111111010100000111000000000001100111001111000111221212221211212222211111112212122121221211212111211122221221122111212211111111111111111111", "positions_angstrom": [[5.1, 5.594, 12.573], [7.839, 8.013, 9.846], [0.5, 4.66, 10.392], [5.884, 2.443, 5.454], [0.641, 1.835, 11.493], [0.564, 1.267, 5.369], [9.649, 2.215, 11.959], [8.22, 1.629, 8.254], [9.037, 5.93, 8.95], [4.58, 5.282, 11.082], [4.979, 0.571, 7.219], [3.121, 4.092, 7.636], [7.246, 7.752, 12.493], [0.75, 9.323, 9.842], [1.502, 8.304, 12.302], [8.508, 2.124, 5.214], [9.426, 9.096, 11.728], [9.2, 8.319, 5.831], [1.646, 8.301, 8.962], [8.0, 7.351, 5.225], [5.518, 1.058, 9.752], [5.835, 0.018, 8.472], [8.386, 7.877, 11.407], [1.862, 1.843, 8.731], [3.276, 1.653, 5.585], [4.516, 7.771, 8.998], [8.416, 1.934, 9.776], [2.95, 5.0, 8.951], [2.894, 5.429, 11.366], [1.882, 5.455, 10.077], [8.441, 4.3, 10.885], [1.288, 6.854, 9.578], [7.012, 6.582, 7.502], [9.505, 5.374, 10.379], [3.934, 6.487, 6.124], [3.178, 8.568, 9.477], [9.583, 1.3, 7.451], [5.411, 6.386, 5.429], [4.66, 1.943, 6.404], [0.157, 7.94, 5.182], [6.974, 6.236, 5.901], [0.833, 0.272, 12.072], [3.168, 1.989, 9.686], [8.331, 2.721, 11.167], [1.915, 0.639, 7.639], [9.534, 1.0, 5.847], [1.792, 3.168, 7.768], [2.84, 7.321, 5.264], [8.152, 7.243, 8.462], [7.395, 0.229, 8.066], [2.162, 9.77, 5.378], [4.149, 7.168, 7.565], [7.429, 4.682, 5.582], [3.195, 5.057, 6.349], [1.643, 8.293, 5.761], [6.934, 10.323, 15.376], [4.905, 6.651, 10.134], [9.048, 9.944, 5.58], [7.467, 2.858, 7.496], [9.438, 6.591, 11.456], [4.368, 2.012, 12.119], [5.47, 9.615, 15.191], [4.41, 3.12, 7.493], [1.981, 0.748, 5.994], [4.566, 2.199, 10.541], [0.716, 1.799, 9.88], [5.597, 8.962, 8.815], [1.534, 2.506, 12.644], [7.337, 3.072, 5.888], [9.196, 7.953, 7.434], [1.437, 8.235, 7.358], [0.523, 9.256, 11.469], [5.823, 7.937, 18.157], [9.273, 8.609, 18.145], [2.184, 0.494, 23.39], [0.432, 6.892, 23.814], [4.703, 2.871, 15.41], [2.188, 9.74, 21.806], [3.87, 8.566, 20.235], [5.685, 9.748, 21.803], [9.184, 0.495, 23.388], [5.685, 7.221, 22.003], [9.121, 9.988, 19.638], [5.684, 0.497, 23.387], [2.079, 5.875, 18.906], [9.351, 0.643, 17.858], [5.684, 1.971, 21.997], [9.651, 3.923, 15.559], [7.436, 8.334, 22.286], [7.435, 4.452, 23.76], [5.684, 5.747, 23.391], [0.436, 3.08, 22.288], [3.936, 4.451, 23.763], [0.744, 7.034, 16.575], [7.701, 7.149, 18.144], [0.735, 0.947, 14.238], [2.175, 3.016, 17.996], [1.01, 4.46, 14.988], [2.246, 8.491, 18.206], [0.353, 0.637, 19.984], [0.435, 4.45, 23.76], [9.185, 7.216, 21.994], [4.344, 0.425, 19.324], [7.438, 6.894, 23.813], [7.533, 8.387, 20.094], [7.436, 3.084, 22.286], [2.185, 7.213, 22.0], [10.498, 9.716, 14.89], [3.934, 8.332, 22.29], [8.917, 4.283, 19.364], [7.435, 9.702, 23.761], [0.433, 9.7, 23.757], [7.434, 3.099, 20.119], [2.185, 1.963, 21.999], [4.02, 3.163, 20.184], [1.899, 0.51, 17.958], [3.933, 6.893, 23.818], [2.294, 4.109, 19.628], [9.186, 1.966, 21.999], [7.337, 5.072, 18.079], [9.424, 6.176, 19.132], [0.444, 1.815, 18.373], [3.934, 3.083, 22.288], [6.07, 3.981, 16.677], [5.442, 2.488, 17.863], [2.242, 9.843, 19.63], [2.184, 5.743, 23.392], [5.684, 4.499, 21.805], [3.934, 1.643, 23.814], [3.936, 9.701, 23.763], [5.719, 1.954, 19.706], [7.434, 1.644, 23.812], [9.182, 9.744, 21.803], [0.357, 3.377, 19.991], [5.65, 9.282, 19.645], [9.186, 4.493, 21.802], [0.435, 1.641, 23.818], [0.475, 8.607, 20.131], [0.649, 7.251, 18.497], [7.066, 0.372, 19.558], [9.184, 5.746, 23.386], [2.856, 7.033, 14.468], [0.436, 8.329, 22.285], [2.187, 4.492, 21.807], [3.73, 7.39, 16.708], [4.951, 3.85, 10.394], [4.446, 9.965, 16.41], [7.058, 2.431, 12.013], [0.501, 7.042, 14.394], [9.805, 2.032, 14.949], [5.149, 5.57, 16.114], [9.148, 5.587, 14.545], [2.258, 1.583, 15.218], [4.842, 10.143, 13.767], [6.968, 6.279, 14.335], [6.066, 1.724, 13.794], [8.836, 9.695, 16.246], [3.943, 8.04, 12.872], [2.927, 3.77, 14.058], [7.955, 7.607, 16.239], [9.691, 3.525, 17.621], [5.393, 8.004, 14.953], [3.586, 1.42, 16.967], [7.47, 3.696, 15.348]]}, "structure_after_r2SCAN": {"cell_angstrom": [10.5, 10.5, 29.0], "elements": "O O O O Si O O Si O Si O Si O O O O O Si Si O O Si Si Si O Si O O O Si O O O Si Si O O O Si O Si O O Si O Si O O Si O O O O O Si O O O O O O Si O Si Si O O O Si O O Si O O Hf O O O O O Hf O Hf Hf O O O Hf Hf O Hf Hf O O Hf Hf O O O O O O O O O Hf O O Hf Hf O O O O O O O Hf O O O Hf Hf Hf O Hf Hf O O O Hf O O O Hf O O O Hf O Hf O Hf O Pm O O O Pm O O O O O Pm Pm Lu Pm Pm O O O Lu O", "tags": "11101010110011101010101001111111010100000111000000000001100111001111000111221212221211212222211111112212122121221211212111211122221221122111212211111111111111111111", "positions_angstrom": [[5.039, 5.523, 12.437], [7.826, 7.977, 9.862], [0.473, 4.641, 10.311], [5.884, 2.443, 5.454], [0.678, 1.906, 11.4], [0.564, 1.267, 5.369], [9.708, 2.276, 11.943], [8.22, 1.629, 8.254], [9.005, 5.905, 8.928], [4.546, 5.238, 10.945], [4.979, 0.571, 7.219], [3.121, 4.092, 7.636], [7.374, 7.582, 12.561], [0.759, 9.342, 9.797], [1.364, 8.275, 12.255], [8.508, 2.124, 5.214], [9.365, 9.152, 11.652], [9.2, 8.319, 5.831], [1.655, 8.298, 8.952], [8.0, 7.351, 5.225], [5.522, 1.024, 9.755], [5.835, 0.018, 8.472], [8.418, 7.834, 11.411], [1.862, 1.843, 8.731], [3.276, 1.653, 5.585], [4.538, 7.759, 8.99], [8.39, 1.961, 9.778], [2.958, 4.999, 8.943], [2.881, 5.557, 11.269], [1.832, 5.462, 10.013], [8.398, 4.306, 10.901], [1.23, 6.842, 9.492], [7.012, 6.582, 7.502], [9.481, 5.346, 10.356], [3.934, 6.487, 6.124], [3.183, 8.498, 9.517], [9.583, 1.3, 7.451], [5.411, 6.386, 5.429], [4.66, 1.943, 6.404], [0.157, 7.94, 5.182], [6.974, 6.236, 5.901], [0.784, 0.308, 12.032], [3.169, 1.926, 9.649], [8.325, 2.713, 11.209], [1.915, 0.639, 7.639], [9.534, 1.0, 5.847], [1.792, 3.168, 7.768], [2.84, 7.321, 5.264], [8.152, 7.243, 8.462], [7.395, 0.229, 8.066], [2.162, 9.77, 5.378], [4.149, 7.168, 7.565], [7.429, 4.682, 5.582], [3.195, 5.057, 6.349], [1.643, 8.293, 5.761], [6.579, 9.866, 15.082], [4.975, 6.584, 10.036], [9.048, 9.944, 5.58], [7.467, 2.858, 7.496], [9.544, 6.606, 11.394], [4.343, 1.897, 12.068], [5.147, 9.115, 14.837], [4.41, 3.12, 7.493], [1.981, 0.748, 5.994], [4.539, 2.141, 10.508], [0.661, 1.74, 9.79], [5.597, 8.96, 8.796], [1.756, 2.782, 12.114], [7.337, 3.072, 5.888], [9.196, 7.953, 7.434], [1.437, 8.235, 7.358], [0.468, 9.278, 11.401], [5.432, 7.316, 17.761], [8.875, 8.023, 17.758], [1.765, -0.153, 22.919], [0.013, 6.246, 23.343], [4.568, 2.214, 15.05], [1.769, 9.094, 21.334], [3.411, 7.949, 19.711], [5.266, 9.101, 21.331], [8.764, -0.152, 22.917], [5.266, 6.574, 21.532], [8.658, 9.413, 19.206], [5.265, -0.149, 22.915], [1.72, 5.221, 18.386], [8.896, 0.075, 17.434], [5.265, 1.324, 21.525], [9.481, 3.658, 15.243], [7.016, 7.688, 21.815], [7.016, 3.805, 23.288], [5.265, 5.1, 22.92], [0.017, 2.433, 21.817], [3.517, 3.804, 23.291], [-0.33, 5.956, 16.237], [7.333, 6.552, 17.812], [0.404, 0.358, 14.168], [1.784, 2.384, 17.543], [0.839, 4.078, 14.678], [1.686, 7.808, 17.542], [-0.056, -0.026, 19.5], [0.015, 3.803, 23.288], [8.766, 6.569, 21.522], [3.995, -0.168, 18.79], [7.018, 6.248, 23.342], [7.114, 7.776, 19.655], [7.016, 2.438, 21.814], [1.765, 6.566, 21.529], [10.185, 9.113, 14.736], [3.514, 7.686, 21.819], [8.532, 3.694, 18.995], [7.016, 9.055, 23.29], [0.014, 9.053, 23.285], [7.047, 2.454, 19.678], [1.766, 1.316, 21.527], [3.595, 2.513, 19.728], [1.488, -0.113, 17.488], [3.513, 6.246, 23.347], [1.891, 3.472, 19.166], [8.767, 1.319, 21.527], [6.921, 4.52, 17.78], [9.014, 5.59, 18.861], [0.017, 1.211, 17.906], [3.515, 2.437, 21.816], [5.763, 3.489, 16.299], [5.08, 2.007, 17.485], [1.724, 9.119, 19.107], [1.765, 5.097, 22.92], [5.265, 3.852, 21.333], [3.515, 0.996, 23.343], [3.517, 9.055, 23.292], [5.332, 1.363, 19.273], [7.014, 0.998, 23.34], [8.763, 9.097, 21.332], [-0.02, 2.712, 19.567], [5.216, 8.692, 19.197], [8.766, 3.846, 21.331], [0.015, 0.994, 23.346], [0.119, 7.894, 19.661], [0.222, 6.503, 18.012], [6.672, -0.251, 19.132], [8.765, 5.099, 22.914], [2.466, 6.622, 14.352], [0.016, 7.683, 21.814], [1.768, 3.845, 21.336], [3.552, 6.884, 16.393], [4.907, 3.781, 10.336], [4.08, 9.367, 16.043], [7.088, 2.338, 12.082], [0.209, 6.54, 14.14], [9.671, 1.64, 14.863], [4.675, 4.945, 15.671], [8.962, 5.084, 13.934], [2.042, 1.091, 14.837], [4.594, 9.682, 13.406], [6.803, 5.832, 14.022], [5.917, 1.216, 13.538], [8.404, 9.073, 15.909], [3.594, 7.6, 12.758], [2.813, 3.302, 13.961], [7.488, 7.025, 15.89], [9.346, 3.011, 17.281], [5.094, 7.504, 14.614], [3.284, 0.827, 16.651], [7.252, 3.425, 15.052]]}, "notes_on_the_results": {"known_limit": "Where our DFT code holds a lanthanide's 4f shell in the core, it uses pslibrary's PAW files with an added f projector. That projector was set by agreement with VASP, so a repeat in VASP isn't wholly independent. "}, "run_times": ["melt and quench of 2 cells with the learned potential PET-MAD, 64 runs (164 atoms): 3,929 to 6,379 s each on 4 vCPUs (AMD EPYC).", "r²SCAN relaxation in our DFT code, 128 runs (164 atoms): 197 to 1,053 s each on 16 vCPUs (AMD EPYC, Intel Xeon).", "HSE06 single point in our DFT code, 4 runs (164 atoms): 778 to 956 s each on 16 vCPUs (AMD EPYC, Intel Xeon)."]}